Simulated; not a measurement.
{"formula": "ZrNbCu2Ge4", "space_group": "P4mm", "property": "orbital make-up of the electronic states", "method": {"name": "r²SCAN, with Löwdin's projections of the states", "program": "our DFT code", "known_error": "In our tests on 61 crystals, our DFT code and VASP agreed within 0.05 eV on a centre and 1 point on a share nine times in ten, but another choice of orbitals often changes a share by 10 to 60% of itself, and typically moves a centre by 0.1 eV, or by 0.3 for an early metal's d and 0.7 for a metal's p."}, "notes": ["Our DFT code projects the states on free atoms' orbitals, made orthogonal by Löwdin's method, and our own script averages over energy, so counts and shares are approximate.", "A shell's centre is the mean energy of the middle 80% of its filled states, over all its element's atoms, and its marks are the means around their 10% and 90% points. Its count includes its share of the bonds, so a formally empty shell has one too.", "Energies are from the Fermi level, and states are counted down to −12 eV, or −17 for Zr 4d, Nb 4d, Ge 4s and Ge 4p. A shell may have gaps between its marks, so its centre is a mean and needn't be a level. Weight in a distant band can pull a mark far out, and the centre too.", "Densities of states are of both spins, and are converged to about 5%, except beside narrow peaks and in dips. Those at the Fermi level are averaged over about 0.1 eV, so beside a steep edge they take in its tail.", "The rest of the states lies in shells that aren't named, such as most elements' outer s, or in no orbital, as between the atoms. Most metals' empty p shells aren't projected on, so their neighbours' counts and shares take in part of that weight."], "structure": {"cell": {"a": 3.719, "c": 9.132}, "sites": [["Zr", "1a", 0, 0, 0], ["Nb", "1b", 0.5, 0.5, 0.4649], ["Cu", "2c", 0.5, 0, 0.7289], ["Ge", "1a", 0, 0, 0.553], ["Ge", "1b", 0.5, 0.5, 0.9053], ["Ge", "2c", 0.5, 0, 0.2398]], "relaxed_in": "r²SCAN", "starting_structure": "a calculated one from the Open Quantum Materials Database"}, "values": {"filled_shells": {"Zr 4d": {"electrons_per_atom": 3.3, "centre_eV": -2.46, "lower_mark_eV": -7.3, "upper_mark_eV": -0.6}, "Nb 4d": {"electrons_per_atom": 4.5, "centre_eV": -2.68, "lower_mark_eV": -7.1, "upper_mark_eV": -0.7}, "Cu 3d": {"electrons_per_atom": 9.7, "centre_eV": -3.57, "lower_mark_eV": -4.8, "upper_mark_eV": -2.2}, "Ge 4s": {"electrons_per_atom": 1.4, "centre_eV": -9.13, "lower_mark_eV": -11.6, "upper_mark_eV": -4.1}, "Ge 4p": {"electrons_per_atom": 2.9, "centre_eV": -3.62, "lower_mark_eV": -7.7, "upper_mark_eV": -1.2}}, "states_at_the_fermi_level_per_eV_per_atom": 0.18, "mean_states_per_eV_per_atom_in_ranges_from_the_fermi_level": {"−1.5 to 0 eV": 0.42, "−0.3 to 0 eV": 0.18, "0 to 0.3 eV": 0.23, "0 to 1.5 eV": 0.33}, "shares_at_the_fermi_level_percent": {"Ge 4p": 32, "Nb 4d": 28, "Zr 4d": 25, "Cu 3d": 7, "Ge 4s": 2, "the rest": 6}, "states_at_the_fermi_level_per_eV_per_atom_of_its_element": {"Zr 4d": 0.36, "Nb 4d": 0.41, "Cu 3d": 0.052, "Ge 4s": 0.008, "Ge 4p": 0.12}}, "ground_state": {"method": "r²SCAN", "program": "our DFT code", "energy_above_hull_meV_per_atom": 0, "magnetic_order": "none"}, "notes_on_the_results": {"notes": ["Within 1.5 eV of the Fermi level the density of states, per eV and atom and averaged over about 0.1 eV, is highest (0.69) at the lower end of that range. Within 1.5 eV of the Fermi level it is lowest (0.17) at −0.10 eV."]}, "run_times": {"this_property": ["Our DFT code, r²SCAN single point with density of states (8 atoms, 400 k-points, 2,592-point k-mesh for the density of states): 26 s on 16 vCPUs (AMD EPYC)."]}}